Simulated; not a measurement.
{"formula": "CdAl2Te2Se2", "space_group": "P1", "property": "refractive index and optical absorption", "method": {"name": "r²SCAN+rVV10 by independent particles, moved to HSE06's gap, without excitons, local fields, phonons or spin–orbit coupling", "program": "dft", "known_error": "In our tests on 54 crystals with direct gaps over 1.2 eV, it missed the refractive index measured below the gap by 3% on average, while Abbe numbers were about a quarter too high, and absorption near the edge was often only half the measured."}, "notes": ["If p, d or f levels of Te form a band edge, spin–orbit coupling mixes them, which can shrink the spread between polarisations.", "The onsets share the error of HSE06's gap. In our tests on 150 semiconductors to which it gave 1 to 4 eV, HSE06 missed the measured gap by 0.3 eV on average, and was up to about 1 eV too narrow in ionic ones.", "The remaining notes are on the crystal's structure and ground state.", "The gap in r²SCAN+rVV10 is typically 20 to 30% too narrow, by our tests."], "caution": "Some of these results are doubtful; see the notes after them.", "values": {"refractive_index_at_long_wavelengths": 2.55, "electronic_permittivity": 6.48, "refractive_index_at_589_nm": 2.74, "refractive_index_at_589_nm_by_polarisation": {"at 26° from a": 2.72, "at 51° from b": 2.74, "at 39° from b": 2.78}, "birefringence_at_long_wavelengths": 0.038, "birefringence_at_589_nm": 0.056, "abbe_number": null, "onset_of_direct_absorption_at_1_per_μm_eV": 2.81, "onset_above_band_gap_eV": 0.2, "onset_of_direct_absorption_at_10_per_μm_eV": 3.44, "direct_absorption_at_589_nm_per_μm": 0, "efficiency_of_an_ideal_solar_cell_0.5_μm_thick_by_direct_absorption_percent": 6.9}, "structure": {"cell": {"a": 5.953, "b": 6.022, "c": 6.965, "alpha": 114.32, "beta": 114.47, "gamma": 90.21}, "sites": [["Cd", "1a", 0, 0, 0], ["Al", "1a", 0.5025, 0.4677, 0.0066], ["Al", "1a", 0.7276, 0.2385, 0.5041], ["Te", "1a", 0.1347, 0.5877, 0.7221], ["Te", "1a", 0.8833, 0.8513, 0.2861], ["Se", "1a", 0.3962, 0.3838, 0.2713], ["Se", "1a", 0.5955, 0.1207, 0.7388]], "relaxed_in": "r²SCAN+rVV10", "starting_structure": "a calculated one from the Open Quantum Materials Database"}, "ground_state": {"method": "r²SCAN+rVV10", "program": "dft", "energy_above_hull_meV_per_atom": 18, "magnetic_order": "none"}, "notes_on_the_results": {"notes": ["Every transition is moved up by 0.38 eV, which makes the least direct gap 2.69 eV, as in HSE06. The band gap in HSE06 is 2.61 eV, and without phonons nothing is absorbed between the two.", "The transition across r²SCAN+rVV10's least direct gap, at Γ, is allowed: its Kane energy 2|p|²/m is 3.10 eV, as a mean over polarisations. Another strong transition lies only 0.13 eV higher, and isn't counted.", "Some polarisation reaches 1 per μm at 2.71 eV, and at 2.97 eV all of them do, a spread of 0.25 eV. The first polarisation lies at 47° from b and the last at 48° from b, 85° apart.", "Up to 10 eV, the mean ε₂, smoothed by 0.1 eV, has a peak of 12 at 5.5 eV.", "The mean index rises by 0.1870 from 656 to 486 nm, for an Abbe number of 9.3, which doesn't count, since the crystal absorbs at or near those wavelengths.", "Sunlight (AM1.5G) offers 4.9 mA/cm² above the band gap of 2.61 eV, of which a film 500 nm thick on a mirror, with no reflection at its front, absorbs 3.3 by direct transitions. With only the radiative loss of a perfect absorber with that gap, a film's efficiency would be 6.9%.", "Spin–orbit coupling, which is left out, narrows the least direct gap by 0.17 eV, and may move the onsets by as much."]}, "run_times": {"this_property": ["HSE06 single point with band energies (7 atoms, 4×4×4 k-mesh, bands at 3 k-points): 29 s on 16 vCPUs (Intel Xeon).", "r²SCAN+rVV10 single point with independent-particle optics (7 atoms, 100 k-points, 82 bands, k·p interpolation between the k-points): 2.3 min on 4 vCPUs (Intel Xeon).", "r²SCAN+rVV10 single point with independent-particle optics (7 atoms, 100 k-points, 1 k-point for the optics, 14 empty bands): 81 s on 4 vCPUs (Intel Xeon).", "Together these used 22 vCPU-minutes."]}}